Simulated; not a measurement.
{"material": "amorphous SiO₂/largely crystalline HfO₂ with an oxide layer of 50% La and 50% Mg", "family": "dipole layers between amorphous silica and largely crystalline hafnia", "design": {"dopant": "La", "codopant": "Mg", "share": 50}, "added_cations_1e14_per_cm2": {"La": 3.63, "Mg": 3.63}, "method": "Learned potentials made this structure. NEP89 quenched the two films, and PET-MAD relaxed them, and then, with every mass set to 25 u, melted the middle of the stack at 5000 K, held it at 3200 K for 4.5 ps, cooled it to 1400 K in 9 ps and then to 100 K, and relaxed it. r²SCAN at 500 eV (PAW, Γ point, dipole correction) then relaxed it for up to 12 steps, towards 0.12 eV/Å. Atoms tagged 0 stayed where the potentials put them, and those tagged 2 moved as one body. The undoped stacks' and crystalline oxides' values were calculated beforehand in the DFT code, with the same PAW files. A threshold shift is the vacuum step of a blank, which is the same stack with a layer of HfO₂, less this stack's.", "check_against_measurements": "This method missed its check: for six elements, differences between mean shifts were 0.32 V off, where 0.25 was allowed and predicting no change gives 0.44. That supports a large change's direction, and not its size. The other quantities are unchecked.", "limits": "There is no silicon channel, gate metal or fixed charge, and the layer was put at the interface by hand. The potentials have no explicit long-range electrostatics. PET-MAD's energies favour large dipoles more than r²SCAN's do, so it probably exaggerates differences between layers. The slab's free faces can set its gap. The melt's height is fixed by an assumed volume for each oxide, which the added thickness mostly repeats.", "note": "This is one small glass. Its step scatters from glass to glass by 0.6 to 1.2 V, depending on the layer, so only the mean of many is a prediction. A state's shares are as the DFT code divides it among the atoms, and another division would give other shares.", "zero_of_the_shifts": "The blank only adds HfO₂ to HfO₂, which should shift nothing, yet its vacuum step lies 0.26 ± 0.05 V from that of the stack with no layer, for an unknown cause. So the zero of these shifts is unsure by about that much, and those from the blank were mostly more negative than the measured ones.", "threshold_shift_of_all_cells_V": {"mean": -0.512, "standard_error": 0.077, "cells": 128, "mean_from_the_stack_with_no_layer": -0.247}, "r2SCAN": {"vacuum_step_hafnia_less_silica_eV": -0.655, "slab_gap_eV": 4.165, "highest_filled_state_shares": {"O": 0.95, "Si": 0.01, "Hf": 0.02, "Mg": 0.01, "La": 0.01}, "lowest_empty_state_shares": {"O": 0.55, "Si": 0.17, "Hf": 0.25, "Mg": 0.01, "La": 0.02}, "threshold_shift_V": -0.915, "largest_force_left_eV_per_angstrom": 0.071, "dopants": {"La": {"effective_coordination_number": 6.44, "oxygen_bond_angstrom": 2.479, "share_of_its_oxygens_on_Si": 0.55, "share_of_its_oxygens_on_Hf": 0.73}, "Mg": {"effective_coordination_number": 4.05, "oxygen_bond_angstrom": 2.022, "share_of_its_oxygens_on_Si": 0.53, "share_of_its_oxygens_on_Hf": 0.53}}, "Si_O_Si_bridges": 39, "oxygens_on_one_Si": 17, "O_O_bonds": 0}, "structure_from_the_learned_potentials": {"cell_angstrom": [10.5, 10.5, 29.0], "elements": "O Si Si O O Si Si O O Si O O O O O O Si Si O O O O O Si O O O O O Si O O Si Si Si O O O O O Si O Si O O Si O Si O O O O O O Si Si Si O Si O Si O O O O O Si Si Si O O O O O O O Hf O O Hf Hf O Hf O Hf O O Hf O O O Hf O O Hf O Hf O O Hf O O O O Hf O O O Hf Hf O O O Hf O Hf O Hf O O O Hf O Hf O Hf O O O Hf O O Hf O O Hf O Hf O O O Hf O O O O O Mg La O O O La Mg O Mg O O O Mg La La", "tags": "011101101001001000001100111100000101100011010011010001100011010011011000122121121211212112122221111211222212211222212111211221121211122122112122111111111111111111", "positions_angstrom": [[3.617, 1.126, 7.493], [1.38, 1.158, 10.936], [7.712, 1.138, 11.976], [8.204, 1.046, 10.433], [2.63, 7.328, 5.666], [5.629, 6.474, 12.686], [3.389, 10.369, 14.531], [6.095, 4.151, 5.903], [4.385, 6.87, 13.623], [1.507, 3.139, 6.289], [9.418, 0.23, 6.12], [1.404, 7.79, 9.948], [2.141, 4.634, 6.05], [0.182, 6.115, 6.112], [6.069, 3.068, 10.308], [10.441, 2.784, 5.956], [6.279, 2.517, 6.093], [1.749, 6.162, 6.442], [7.219, 9.412, 6.971], [8.988, 1.961, 8.043], [1.308, 10.042, 11.436], [8.778, 0.731, 13.112], [2.459, 2.173, 5.392], [8.832, 9.543, 7.072], [6.037, 4.888, 12.466], [3.959, 9.088, 10.559], [0.167, 5.638, 11.006], [3.237, 0.646, 13.139], [9.32, 8.074, 6.676], [2.61, 7.685, 8.762], [4.846, 8.746, 6.433], [6.202, 2.205, 7.692], [6.778, 5.261, 6.893], [0.969, 5.711, 12.502], [9.443, 6.507, 7.048], [0.232, 1.255, 9.824], [7.307, 2.709, 12.462], [1.699, 2.822, 7.884], [9.465, 6.393, 8.679], [7.808, 2.2, 5.641], [5.752, 4.135, 16.318], [5.618, 7.05, 11.191], [3.26, 8.761, 6.209], [1.343, 7.449, 12.585], [5.09, 1.649, 5.377], [9.194, 1.832, 6.418], [2.764, 1.538, 10.025], [0.897, 8.521, 11.425], [9.324, 9.931, 8.571], [6.888, 7.004, 13.588], [3.969, 6.852, 9.075], [2.619, 8.9, 7.687], [6.53, 4.688, 8.393], [9.853, 8.101, 10.948], [5.878, 3.355, 11.905], [3.077, 2.262, 8.52], [6.088, 8.315, 7.339], [6.265, 6.781, 6.849], [10.307, 6.83, 9.999], [1.141, 2.044, 12.226], [3.602, 1.123, 5.862], [4.553, 2.694, 12.412], [8.343, 5.433, 6.549], [1.749, 6.509, 8.05], [6.331, 0.329, 12.207], [2.266, 4.85, 12.565], [5.746, 3.326, 8.77], [9.283, 0.922, 9.252], [4.884, 7.891, 10.052], [5.972, 8.356, 8.972], [3.092, 10.142, 5.359], [4.138, 3.494, 8.62], [8.68, 0.863, 15.948], [0.263, 7.872, 21.617], [0.312, 9.623, 23.572], [9.268, 1.399, 18.498], [1.678, 9.622, 22.097], [6.044, 5.586, 15.674], [6.702, 1.198, 17.72], [6.926, 2.615, 22.116], [0.397, 7.921, 19.517], [5.515, 0.87, 21.627], [0.742, 4.592, 15.663], [6.62, 4.208, 17.78], [9.518, 4.366, 23.208], [6.819, 7.513, 17.865], [8.37, 9.619, 23.637], [0.353, 4.504, 19.388], [1.53, 6.122, 19.96], [8.038, 4.365, 21.829], [3.78, 8.118, 18.841], [6.926, 6.116, 22.115], [3.113, 9.62, 23.632], [8.372, 6.119, 23.637], [1.677, 2.621, 22.095], [6.43, 9.587, 19.806], [5.532, 7.66, 19.436], [8.91, 5.883, 16.244], [9.144, 4.042, 18.407], [6.93, 9.617, 22.111], [6.99, 9.116, 15.658], [1.61, 9.671, 19.997], [5.556, 2.615, 23.588], [5.511, 4.365, 21.629], [1.676, 6.122, 22.097], [2.792, 7.872, 21.813], [6.719, 5.961, 19.983], [8.041, 7.867, 21.824], [9.516, 7.868, 23.207], [5.431, 4.253, 19.552], [6.766, 3.094, 15.543], [5.512, 7.861, 21.629], [8.371, 2.615, 23.641], [9.518, 0.868, 23.206], [5.557, 6.114, 23.588], [5.666, 7.677, 15.253], [0.261, 4.37, 21.616], [5.62, 1.006, 19.412], [6.699, 2.641, 20.056], [9.559, 6.447, 19.163], [0.314, 2.621, 23.573], [3.313, 1.938, 17.333], [1.6, 0.917, 17.772], [4.26, 4.369, 23.21], [5.556, 9.618, 23.578], [2.809, 6.544, 17.593], [9.685, 9.469, 19.257], [2.795, 0.869, 21.811], [4.14, 0.341, 18.245], [4.26, 7.868, 23.21], [4.337, 5.712, 18.787], [2.059, 9.527, 14.884], [0.378, 0.814, 19.42], [2.791, 4.374, 21.813], [0.312, 6.119, 23.574], [8.307, 2.518, 17.17], [0.266, 0.875, 21.615], [4.261, 0.868, 23.208], [3.867, 0.992, 15.656], [1.136, 2.686, 19.934], [8.043, 0.868, 21.821], [8.07, 5.848, 18.0], [3.114, 2.62, 23.624], [3.114, 6.122, 23.629], [4.262, 3.648, 16.552], [10.432, 5.361, 13.716], [1.695, 3.023, 14.958], [4.428, 0.278, 11.652], [8.053, 9.702, 17.671], [1.905, 6.196, 15.675], [4.72, 9.4, 14.427], [3.989, 7.506, 16.292], [8.084, 4.965, 14.278], [2.684, 7.589, 14.557], [1.411, 4.638, 17.661], [2.661, 9.575, 18.248], [1.414, 7.995, 17.82], [9.569, 3.297, 15.645], [4.251, 2.674, 19.098], [2.721, 2.975, 13.102], [6.524, 0.627, 14.727], [0.082, 1.243, 14.524]]}, "structure_after_r2SCAN": {"cell_angstrom": [10.5, 10.5, 29.0], "elements": "O Si Si O O Si Si O O Si O O O O O O Si Si O O O O O Si O O O O O Si O O Si Si Si O O O O O Si O Si O O Si O Si O O O O O O Si Si Si O Si O Si O O O O O Si Si Si O O O O O O O Hf O O Hf Hf O Hf O Hf O O Hf O O O Hf O O Hf O Hf O O Hf O O O O Hf O O O Hf Hf O O O Hf O Hf O Hf O O O Hf O Hf O Hf O O O Hf O O Hf O O Hf O Hf O O O Hf O O O O O Mg La O O O La Mg O Mg O O O Mg La La", "tags": "011101101001001000001100111100000101100011010011010001100011010011011000122121121211212112122221111211222212211222212111211221121211122122112122111111111111111111", "positions_angstrom": [[3.617, 1.126, 7.493], [1.42, 1.108, 10.94], [7.827, 1.019, 11.902], [8.218, 1.036, 10.345], [2.63, 7.328, 5.666], [5.781, 6.344, 12.546], [3.495, 10.243, 14.323], [6.095, 4.151, 5.903], [4.548, 6.731, 13.477], [1.507, 3.139, 6.289], [9.418, 0.23, 6.12], [1.391, 7.833, 9.897], [2.141, 4.634, 6.05], [0.182, 6.115, 6.112], [6.054, 2.957, 10.28], [10.441, 2.784, 5.956], [6.279, 2.517, 6.093], [1.749, 6.162, 6.442], [7.219, 9.412, 6.971], [8.988, 1.961, 8.043], [1.236, 9.994, 11.451], [8.935, 0.568, 12.95], [2.459, 2.173, 5.392], [8.832, 9.543, 7.072], [6.167, 4.756, 12.338], [3.975, 8.999, 10.585], [0.38, 5.539, 10.84], [3.22, 0.468, 12.922], [9.32, 8.074, 6.676], [2.61, 7.685, 8.762], [4.846, 8.746, 6.433], [6.202, 2.205, 7.692], [6.778, 5.261, 6.893], [1.181, 5.583, 12.331], [9.443, 6.507, 7.048], [0.282, 1.23, 9.809], [7.441, 2.599, 12.376], [1.699, 2.822, 7.884], [9.465, 6.393, 8.679], [7.808, 2.2, 5.641], [5.917, 4.017, 15.982], [5.72, 6.91, 11.053], [3.26, 8.761, 6.209], [1.491, 7.332, 12.49], [5.09, 1.649, 5.377], [9.194, 1.832, 6.418], [2.788, 1.503, 10.003], [0.925, 8.453, 11.427], [9.324, 9.931, 8.571], [7.069, 6.887, 13.378], [3.969, 6.852, 9.075], [2.619, 8.9, 7.687], [6.53, 4.688, 8.393], [9.888, 7.951, 11.011], [5.978, 3.207, 11.884], [3.077, 2.262, 8.52], [6.088, 8.315, 7.339], [6.265, 6.781, 6.849], [10.371, 6.777, 9.965], [1.2, 2.032, 12.206], [3.602, 1.123, 5.862], [4.709, 2.532, 12.502], [8.343, 5.433, 6.549], [1.749, 6.509, 8.05], [6.428, 0.236, 12.094], [2.49, 4.738, 12.396], [5.746, 3.326, 8.77], [9.335, 0.919, 9.228], [4.911, 7.829, 10.042], [5.972, 8.356, 8.972], [3.092, 10.142, 5.359], [4.138, 3.494, 8.62], [8.822, 0.704, 15.754], [0.395, 7.721, 21.196], [0.444, 9.472, 23.151], [9.276, 1.266, 18.3], [1.81, 9.471, 21.676], [6.296, 5.466, 15.395], [6.718, 1.063, 17.302], [7.058, 2.464, 21.695], [0.549, 7.789, 19.108], [5.647, 0.719, 21.206], [0.829, 4.468, 15.462], [6.776, 4.045, 17.441], [9.65, 4.215, 22.787], [6.879, 7.329, 17.392], [8.502, 9.468, 23.216], [0.485, 4.348, 19.047], [1.694, 5.984, 19.537], [8.17, 4.214, 21.408], [3.849, 8.008, 18.522], [7.058, 5.965, 21.694], [3.245, 9.469, 23.21], [8.504, 5.968, 23.216], [1.809, 2.47, 21.673], [6.487, 9.451, 19.354], [5.612, 7.497, 19.02], [9.213, 5.666, 15.954], [9.281, 3.901, 18.082], [7.062, 9.466, 21.69], [7.145, 9.028, 15.368], [1.747, 9.538, 19.562], [5.688, 2.464, 23.167], [5.643, 4.214, 21.208], [1.808, 5.971, 21.676], [2.924, 7.721, 21.392], [6.881, 5.822, 19.567], [8.173, 7.716, 21.403], [9.648, 7.717, 22.786], [5.553, 4.09, 19.164], [6.922, 2.98, 15.21], [5.644, 7.71, 21.208], [8.503, 2.464, 23.22], [9.65, 0.717, 22.785], [5.689, 5.962, 23.167], [5.868, 7.544, 15.091], [0.393, 4.219, 21.195], [5.61, 0.867, 18.975], [6.77, 2.47, 19.634], [9.689, 6.313, 18.806], [0.446, 2.47, 23.152], [3.263, 1.967, 16.901], [1.555, 0.83, 17.266], [4.392, 4.218, 22.788], [5.688, 9.466, 23.157], [2.929, 6.369, 17.306], [9.838, 9.323, 18.868], [2.927, 0.718, 21.39], [4.08, 0.315, 17.85], [4.392, 7.717, 22.788], [4.519, 5.621, 18.429], [2.211, 9.403, 14.82], [0.489, 0.665, 19.006], [2.923, 4.223, 21.392], [0.444, 5.968, 23.153], [8.415, 2.37, 16.9], [0.398, 0.724, 21.194], [4.393, 0.717, 22.787], [4.009, 0.95, 15.335], [1.287, 2.529, 19.529], [8.175, 0.716, 21.4], [8.219, 5.703, 17.652], [3.246, 2.469, 23.203], [3.246, 5.971, 23.208], [4.406, 3.603, 16.172], [10.614, 5.162, 13.485], [1.903, 2.84, 14.971], [4.54, 0.164, 11.572], [8.132, 9.574, 17.405], [2.058, 6.014, 15.392], [4.816, 9.274, 14.213], [4.141, 7.362, 16.055], [8.27, 4.785, 13.97], [2.881, 7.469, 14.38], [1.618, 4.425, 17.378], [2.747, 9.426, 17.716], [1.519, 7.824, 17.398], [9.698, 3.108, 15.366], [4.3, 2.614, 18.668], [2.849, 2.873, 13.069], [6.539, 0.553, 14.584], [0.231, 1.038, 14.432]]}, "run_times": ["melt and quench of 2 cells with the learned potential PET-MAD, 64 runs (162 atoms): 2,331 to 4,431 s each on 4 vCPUs (AMD EPYC, Intel Xeon).", "r²SCAN relaxation, 128 runs (162 atoms): 132 to 919 s each on 16 vCPUs (AMD EPYC, Intel Xeon).", "HSE06 single point, 4 runs (162 atoms): 407 to 680 s each on 16 vCPUs (AMD EPYC, Intel Xeon)."]}